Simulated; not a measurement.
{"formula": "Pd6Au5Sb", "space_group": "Immm", "property": "band gap", "method": {"name": "HSE06, without phonons or spin–orbit coupling, but for the values that name the coupling", "program": "dft", "known_error": "In our tests HSE06 closed several narrow gaps, of up to 0.3 eV, and an optical one of 0.75 eV. A zero can also be false where the real crystal has a lower symmetry."}, "structure": {"cell": {"a": 4.301, "b": 7.267, "c": 12.67}, "sites": [["Pd", "4g", 0, 0.2728, 0], ["Pd", "8l", 0, 0.2372, 0.3401], ["Au", "2b", 0, 0.5, 0.5], ["Au", "4i", 0, 0, 0.16], ["Au", "4j", 0.5, 0, 0.3149], ["Sb", "2c", 0.5, 0.5, 0]], "relaxed_in": "r²SCAN", "starting_structure": "a calculated one from the Alexandria database"}, "values": {"band_gap_eV": 0.0, "band_gap_with_spin_orbit_eV": 0.0}, "ground_state": {"method": "r²SCAN", "program": "dft", "energy_above_hull_meV_per_atom": 0, "band_gap_eV": 0.0, "band_gap_with_spin_orbit_eV": 0.0, "magnetic_order": "none"}, "notes_on_the_results": {"notes": ["When HSE06 is made self-consistent with spin–orbit coupling, there is still no gap."]}, "run_times": {"this_property": ["HSE06 single point with band energies (12 atoms, 135 k-points, bands at 11 k-points): 61 s on 16 vCPUs (AMD EPYC).", "r²SCAN+SOC single point with band energies (12 atoms, 135 k-points, with a search for the band edges over many further k-points): 41 s on 16 vCPUs (AMD EPYC).", "HSE06+SOC single point with band energies (12 atoms, 135 k-points, bands at 4 k-points): 4.7 min on 32 vCPUs (AMD EPYC).", "Together these used 3.0 vCPU-hours."]}}